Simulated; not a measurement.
{"fragment": "Cl2", "formula": "Cl2", "face": "Al₃Ti(110)", "about": "Part of a network of reactions for the thermal atomic layer deposition of Al3Ti on itself. The slab was cut from the crystal at rev-vdW-DF2's lattice (a = 3.833, c = 8.610 Å), and is 8.1 Å thick, with its lowest 57% of atoms held and Al outermost. In rev-vdW-DF2 it had the lowest surface energy of 23 endings of 9 low-index faces that aren't polar, each in its smallest cell, at chemical potentials midway between those of the film's equilibria with its two neighbouring solids. In rev-vdW-DF2's tests of this slab with Cl, CO and an adatom, a finer k-mesh than the energies' moved an energy of adsorption by up to 0.03 eV (1.9%), a wider cell (where the site was the same) by 0.007 eV (0.5%), and more held layers by 0.07 eV (4.5%), where the percentages are of those energies' mean size.", "method": "Plane-wave PAW DFT. rev-vdW-DF2 made the structures and vibrations, from starts that learned potentials proposed, and r²SCAN+rVV10, optB88-vdW and RPBE are single points on those structures. optB88-vdW is close kin to rev-vdW-DF2, so their agreement shows little, and RPBE has no dispersion, so it binds large fragments too weakly. A star marks what is adsorbed. Each fragment is alone in its cell on a clean face, where a film that grows is crowded and rough. Energies are electronic, with no zero-point energy unless they say so. The slab is Al66Ti18, with its lowest 48 atoms held, in a cell of 1.40 nm² by 25 Å, with a dipole correction. Its k-mesh is 2×2 shifted for structures and 3×3 shifted for energies, which are extrapolated from a Gaussian smearing of 0.2 eV. Each energy had a search for lower electronic states. rev-vdW-DF2's also tested for a magnet, and the other methods have spin only where it found one. Free molecules and solids were relaxed in rev-vdW-DF2 too, in cells and meshes of their own, and each method has one cutoff for them and the slab. Atoms count as bonded within 1.22 times the sum of their covalent radii plus 0.1 Å, and hollows of different stacking aren't told apart. Wavenumbers are with the slab held still, so by the reduced mass the stretch of a bond to one of its atoms is too low, by up to about half where that atom is much the lighter.", "search": "The learned potential PET-MAD relaxed 40 starts, which were made by docking it at random sites. Another learned potential relaxed 48 more starts. DFT relaxed 3 of the proposed structures.", "known_errors": ["Against 9 binding energies of H, O and small molecules on Ru, Rh and Ir, derived from measurements, the mean absolute error was 0.33 eV (29% of the mean size) in rev-vdW-DF2, 0.49 (43%) in r²SCAN+rVV10, 0.33 (29%) in optB88-vdW and 0.29 (25%) in RPBE. In rev-vdW-DF2, all of them were too strong. RPBE's error is mostly that of NH₃ and two alkanes, which it binds too weakly or not at all. In rev-vdW-DF2, 7 differences between them of over 0.2 eV (0.61 on average) were 25% off, and 100% had the right sign. So rev-vdW-DF2 missed our pass mark (0.2 eV and 25%, with differences under 50% off and 85% right in sign). Trends between faces are barely tested. No measured case had a halogen, a precursor or a large ligand, or was on Mo or a compound.", "A random 75 early fragments were searched again, about three times as hard and from another seed. In rev-vdW-DF2 that found a state over 0.1 eV lower (3% of a mean formation energy) in 6 of them, by at most 0.8 eV. The larger ones among them had had about 50 to 65 starts on PET-MAD, where later ones have 112."], "first_starts_that_became_something_else_on_PET-MAD": {"2 Cl*": 40}, "outcome": "No minimum was found in which it stays whole. In rev-vdW-DF2 the lowest of its starts relaxed to 2 Cl*.", "run_times": ["a search for a fragment's poses with the learned potential PET-MAD (86 atoms): 298 s on 16 vCPUs (Intel Xeon).", "relaxations with a learned potential, and not DFT (86 atoms): 6 s on one shared H100.", "rev-vdW-DF2 relaxation of a slab, 4 runs (84 to 86 atoms): 22 to 316 s each on 16 vCPUs (AMD EPYC, Intel Xeon).", "rev-vdW-DF2 single point on a slab, with a search for lower electronic states, 2 runs (84 atoms): 16 to 228 s each on 16 vCPUs (AMD EPYC).", "r²SCAN+rVV10 single point on a slab, with a search for lower electronic states (84 atoms): 87 s on 16 vCPUs (AMD EPYC).", "optB88-vdW single point on a slab, with a search for lower electronic states (84 atoms): 23 s on 16 vCPUs (AMD EPYC).", "RPBE single point on a slab, with a search for lower electronic states (84 atoms): 21 s on 16 vCPUs (AMD EPYC)."]}